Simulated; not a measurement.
{"material": "amorphous SiO₂/largely crystalline HfO₂ with an oxide layer of 75% Nb and 25% Sr", "family": "dipole layers between amorphous silica and largely crystalline hafnia", "design": {"dopant": "Sr", "codopant": "Nb", "share": 75}, "added_cations_1e14_per_cm2": {"Nb": 5.44, "Sr": 1.81}, "method": "Learned potentials made this structure. NEP89 quenched the two films, and PET-MAD relaxed them, and then, with every mass set to 25 u, melted the middle of the stack at 5000 K, held it at 3200 K for 4.5 ps, cooled it to 1400 K in 9 ps and then to 100 K, and relaxed it. r²SCAN at 500 eV (PAW, Γ point, dipole correction) then relaxed it for up to 12 steps, towards 0.12 eV/Å. Atoms tagged 0 stayed where the potentials put them, and those tagged 2 moved as one body. The undoped stacks' and crystalline oxides' values were calculated beforehand in the DFT code, with the same PAW files. A threshold shift is the vacuum step of a blank, which is the same stack with a layer of HfO₂, less this stack's.", "check_against_measurements": "This method missed its check: for six elements, differences between mean shifts were 0.32 V off, where 0.25 was allowed and predicting no change gives 0.44. That supports a large change's direction, and not its size. The other quantities are unchecked. No measured shift was compared for Nb. Measured with Sr alone, in other stacks: the most negative of five caps of unknown dose (Kirsch et al., Applied Physics Letters, 2008), whose shifts were 0.25 to 0.6 V in size (Sivasubramani et al., VLSI Symposium 2007).", "limits": "There is no silicon channel, gate metal or fixed charge, and the layer was put at the interface by hand. The potentials have no explicit long-range electrostatics. PET-MAD's energies favour large dipoles more than r²SCAN's do, so it probably exaggerates differences between layers. The slab's free faces can set its gap. The melt's height is fixed by an assumed volume for each oxide, which the added thickness mostly repeats.", "note": "This is one small glass. Its step scatters from glass to glass by 0.6 to 1.2 V, depending on the layer, so only the mean of many is a prediction. A state's shares are as the DFT code divides it among the atoms, and another division would give other shares.", "zero_of_the_shifts": "The blank only adds HfO₂ to HfO₂, which should shift nothing, yet its vacuum step lies 0.26 ± 0.05 V from that of the stack with no layer, for an unknown cause. So the zero of these shifts is unsure by about that much, and those from the blank were mostly more negative than the measured ones.", "threshold_shift_of_all_cells_V": {"mean": -0.516, "standard_error": 0.071, "cells": 128, "mean_from_the_stack_with_no_layer": -0.252}, "r2SCAN": {"vacuum_step_hafnia_less_silica_eV": -0.465, "slab_gap_eV": 2.494, "highest_filled_state_shares": {"O": 0.95, "Si": 0.0, "Hf": 0.05, "Nb": 0.0, "Sr": 0.0}, "lowest_empty_state_shares": {"O": 0.3, "Si": 0.01, "Hf": 0.01, "Nb": 0.68, "Sr": 0.0}, "threshold_shift_V": -0.706, "largest_force_left_eV_per_angstrom": 0.099, "dopants": {"Nb": {"effective_coordination_number": 4.45, "oxygen_bond_angstrom": 1.91, "share_of_its_oxygens_on_Si": 0.23, "share_of_its_oxygens_on_Hf": 0.41}, "Sr": {"effective_coordination_number": 4.6, "oxygen_bond_angstrom": 2.492, "share_of_its_oxygens_on_Si": 0.3, "share_of_its_oxygens_on_Hf": 0.5}}, "Si_O_Si_bridges": 45, "oxygens_on_one_Si": 6, "O_O_bonds": 0}, "structure_from_the_learned_potentials": {"cell_angstrom": [10.5, 10.5, 29.0], "elements": "O O O O O Si Si O O O O O O O Si O O Si O O O Si Si Si Si O O Si O O O Si O Si O O O O O O O Si O O O Si O Si O O Si Si O O Si O Si O O Si Si O O O Si O Si O O Si O Si Hf Hf Hf Hf Hf O O O O Hf O O Hf O Hf Hf Hf O O O O Hf O Hf O O O O O O O O O O O O O O O Hf Hf O Hf O Hf O O O Hf O Hf O O O O Hf O Hf O Hf Hf Hf O O O O O O O O O Hf O Nb O Nb O O Nb O Nb O Nb O O O O Sr O O O O O O Sr O Nb", "tags": "1110111100111110000111101000101100000110110110000100000100101100011000012121212121222121221112221112222122112112122122121111221111112122122122111111111111111111111111111", "positions_angstrom": [[1.686, 6.337, 16.911], [2.187, 7.397, 9.981], [2.434, 4.821, 9.707], [6.349, 4.383, 5.489], [7.03, 8.948, 9.077], [2.891, 6.106, 10.628], [3.781, 2.276, 11.505], [4.479, 6.466, 10.79], [3.03, 7.819, 5.841], [0.044, 4.913, 8.219], [10.41, 0.258, 9.703], [10.257, 4.36, 11.886], [8.622, 9.864, 11.396], [6.495, 4.998, 11.255], [2.499, 9.96, 11.901], [4.617, 9.996, 6.01], [5.6, 1.878, 5.495], [1.66, 4.864, 8.276], [2.139, 3.711, 7.244], [7.51, 9.915, 16.306], [7.161, 7.533, 11.167], [6.51, 3.384, 11.219], [2.456, 8.736, 9.14], [7.954, 4.515, 5.753], [6.1, 6.388, 10.566], [3.749, 8.804, 8.19], [10.024, 2.492, 7.175], [2.183, 3.877, 5.623], [6.469, 2.86, 9.685], [4.959, 3.397, 7.569], [0.857, 10.043, 12.116], [9.422, 3.116, 11.272], [3.728, 3.622, 5.193], [8.817, 10.15, 5.889], [9.662, 0.844, 5.158], [1.021, 2.878, 5.027], [1.15, 9.013, 8.188], [4.047, 1.34, 18.291], [6.363, 6.414, 8.967], [2.187, 6.271, 7.681], [3.325, 0.825, 12.245], [3.037, 8.044, 14.339], [5.723, 0.973, 7.968], [9.454, 8.356, 9.568], [2.734, 9.811, 10.314], [6.803, 7.678, 8.04], [1.872, 5.429, 5.214], [10.202, 9.527, 8.672], [5.679, 7.827, 6.871], [5.32, 2.657, 12.034], [5.149, 3.364, 5.941], [10.038, 2.383, 5.547], [9.385, 9.998, 7.391], [8.171, 4.303, 7.369], [5.798, 0.552, 6.386], [4.006, 2.108, 9.854], [9.48, 3.697, 8.117], [8.848, 3.365, 5.007], [4.423, 7.45, 14.962], [4.233, 8.568, 6.676], [8.046, 8.682, 10.369], [9.275, 3.197, 9.654], [7.244, 10.468, 6.006], [8.555, 5.945, 5.237], [9.135, 7.288, 5.956], [1.47, 1.476, 18.528], [5.233, 2.315, 8.772], [8.223, 7.359, 7.315], [0.26, 7.228, 6.134], [1.817, 6.752, 6.169], [8.934, 8.699, 5.155], [10.084, 0.175, 11.291], [0.939, 1.374, 23.557], [5.223, 4.86, 19.878], [3.534, 3.124, 22.472], [10.259, 8.534, 19.852], [8.782, 6.624, 22.449], [3.768, 3.175, 20.24], [2.417, 4.873, 22.176], [3.501, 8.297, 18.462], [7.662, 4.875, 22.164], [2.714, 2.919, 18.376], [4.904, 3.128, 23.945], [7.346, 10.118, 23.982], [6.198, 1.372, 23.568], [7.272, 6.683, 16.324], [3.534, 6.626, 22.469], [7.864, 3.229, 18.6], [8.78, 10.124, 22.448], [2.091, 3.122, 23.993], [1.0, 6.779, 19.906], [3.827, 6.552, 20.377], [2.178, 5.942, 12.065], [6.199, 4.874, 23.565], [10.149, 3.124, 23.924], [0.943, 4.872, 23.559], [8.952, 6.635, 20.287], [6.201, 8.442, 17.93], [9.073, 3.379, 20.156], [4.944, 1.38, 21.986], [4.944, 8.374, 21.985], [7.348, 6.624, 23.98], [2.089, 6.624, 23.985], [4.916, 10.068, 15.546], [7.663, 8.373, 22.161], [10.191, 1.377, 21.967], [6.957, 1.467, 18.402], [9.349, 0.639, 17.519], [10.192, 8.378, 21.969], [0.607, 4.379, 14.556], [1.226, 9.767, 20.192], [6.2, 8.372, 23.564], [7.724, 6.664, 18.386], [7.347, 3.125, 23.982], [0.943, 8.375, 23.556], [3.926, 4.988, 18.267], [3.532, 10.127, 22.468], [4.903, 10.127, 23.94], [7.95, 5.097, 14.193], [2.088, 10.125, 23.989], [2.397, 10.24, 18.779], [6.271, 10.053, 19.925], [5.307, 1.377, 19.856], [6.357, 3.174, 20.094], [10.15, 6.625, 23.923], [4.903, 6.626, 23.945], [9.765, 6.815, 13.201], [5.06, 8.408, 19.817], [0.974, 8.826, 17.786], [2.58, 6.514, 18.76], [1.266, 4.448, 18.724], [10.265, 5.065, 19.939], [8.78, 3.125, 22.449], [0.453, 4.68, 16.668], [2.416, 1.376, 22.174], [10.191, 4.872, 21.971], [6.279, 6.701, 19.842], [2.418, 8.378, 22.175], [4.942, 4.879, 21.986], [8.945, 3.414, 16.513], [10.147, 10.13, 23.922], [7.662, 1.374, 22.17], [3.822, 10.173, 20.304], [7.768, 10.049, 18.473], [8.907, 8.286, 18.243], [9.392, 0.299, 15.721], [7.927, 3.047, 11.949], [8.424, 6.884, 14.706], [8.877, 9.965, 20.22], [1.764, 6.968, 14.356], [6.037, 8.802, 15.861], [8.397, 1.517, 14.531], [0.649, 5.578, 13.104], [6.236, 3.263, 15.495], [7.913, 3.291, 14.951], [0.504, 0.901, 15.258], [2.148, 3.497, 16.494], [9.296, 5.206, 18.152], [7.169, 8.181, 14.266], [5.088, 5.304, 16.132], [2.296, 9.034, 15.453], [3.094, 8.806, 12.891], [10.055, 1.714, 11.789], [2.752, 3.265, 12.163], [9.777, 8.857, 15.305], [9.978, 6.438, 15.884], [2.18, 2.263, 14.293], [6.644, 4.788, 18.198], [0.827, 8.003, 16.106]]}, "structure_after_r2SCAN": {"cell_angstrom": [10.5, 10.5, 29.0], "elements": "O O O O O Si Si O O O O O O O Si O O Si O O O Si Si Si Si O O Si O O O Si O Si O O O O O O O Si O O O Si O Si O O Si Si O O Si O Si O O Si Si O O O Si O Si O O Si O Si Hf Hf Hf Hf Hf O O O O Hf O O Hf O Hf Hf Hf O O O O Hf O Hf O O O O O O O O O O O O O O O Hf Hf O Hf O Hf O O O Hf O Hf O O O O Hf O Hf O Hf Hf Hf O O O O O O O O O Hf O Nb O Nb O O Nb O Nb O Nb O O O O Sr O O O O O O Sr O Nb", "tags": "1110111100111110000111101000101100000110110110000100000100101100011000012121212121222121221112221112222122112112122122121111221111112122122122111111111111111111111111111", "positions_angstrom": [[1.253, 6.527, 16.631], [2.18, 7.43, 9.981], [2.439, 4.839, 9.695], [6.349, 4.383, 5.489], [7.03, 8.959, 9.054], [2.852, 6.122, 10.639], [3.78, 2.314, 11.484], [4.438, 6.496, 10.813], [3.03, 7.819, 5.841], [0.044, 4.913, 8.219], [10.376, 0.291, 9.668], [10.202, 4.457, 11.672], [8.571, 9.922, 11.356], [6.434, 5.006, 11.191], [2.434, 10.038, 11.82], [4.617, 9.996, 6.01], [5.6, 1.878, 5.495], [1.66, 4.864, 8.276], [2.139, 3.711, 7.244], [7.135, 10.077, 15.996], [7.125, 7.554, 11.14], [6.484, 3.403, 11.177], [2.453, 8.754, 9.129], [7.954, 4.515, 5.753], [6.05, 6.418, 10.552], [3.749, 8.804, 8.19], [10.024, 2.492, 7.175], [2.183, 3.877, 5.623], [6.479, 2.85, 9.661], [4.959, 3.397, 7.569], [0.8, 10.104, 12.066], [9.379, 3.166, 11.211], [3.728, 3.622, 5.193], [8.817, 10.15, 5.889], [9.662, 0.844, 5.158], [1.021, 2.878, 5.027], [1.15, 9.013, 8.188], [3.644, 1.567, 17.962], [6.324, 6.43, 8.957], [2.187, 6.271, 7.681], [3.252, 0.888, 12.19], [2.76, 8.16, 14.199], [5.723, 0.973, 7.968], [9.45, 8.369, 9.586], [2.682, 9.892, 10.24], [6.803, 7.678, 8.04], [1.872, 5.429, 5.214], [10.202, 9.527, 8.672], [5.679, 7.827, 6.871], [5.325, 2.658, 12.009], [5.149, 3.364, 5.941], [10.038, 2.383, 5.547], [9.385, 9.998, 7.391], [8.171, 4.303, 7.369], [5.798, 0.552, 6.386], [4.009, 2.127, 9.835], [9.48, 3.697, 8.117], [8.848, 3.365, 5.007], [4.095, 7.507, 14.847], [4.233, 8.568, 6.676], [8.027, 8.703, 10.36], [9.207, 3.148, 9.607], [7.244, 10.468, 6.006], [8.555, 5.945, 5.237], [9.135, 7.288, 5.956], [1.047, 1.674, 18.216], [5.233, 2.314, 8.763], [8.223, 7.359, 7.315], [0.26, 7.228, 6.134], [1.817, 6.752, 6.169], [8.934, 8.699, 5.155], [10.03, 0.231, 11.25], [0.48, 1.597, 23.24], [4.786, 5.074, 19.575], [3.075, 3.347, 22.155], [9.823, 8.741, 19.552], [8.323, 6.847, 22.132], [3.336, 3.397, 19.932], [1.958, 5.096, 21.86], [3.077, 8.51, 18.153], [7.203, 5.098, 21.847], [2.294, 3.117, 18.088], [4.446, 3.351, 23.629], [6.888, 10.341, 23.665], [5.74, 1.595, 23.251], [6.936, 6.885, 16.012], [3.076, 6.849, 22.152], [7.423, 3.436, 18.29], [8.321, 10.347, 22.131], [1.632, 3.344, 23.676], [0.55, 6.982, 19.56], [3.382, 6.768, 20.066], [2.073, 5.956, 12.03], [5.74, 5.097, 23.249], [9.69, 3.346, 23.607], [0.484, 5.094, 23.242], [8.502, 6.843, 19.97], [5.8, 8.609, 17.628], [8.616, 3.595, 19.842], [4.485, 1.603, 21.67], [4.485, 8.597, 21.668], [6.889, 6.847, 23.663], [1.63, 6.847, 23.669], [4.543, 10.148, 15.182], [7.204, 8.596, 21.844], [9.732, 1.6, 21.65], [6.532, 1.672, 18.096], [8.93, 0.838, 17.244], [9.733, 8.601, 21.652], [0.239, 4.53, 14.301], [0.79, 9.971, 19.873], [5.742, 8.594, 23.247], [7.299, 6.872, 18.104], [6.888, 3.348, 23.665], [0.484, 8.598, 23.24], [3.498, 5.204, 17.957], [3.073, 10.35, 22.152], [4.444, 10.35, 23.624], [7.575, 5.264, 13.921], [1.629, 10.348, 23.673], [1.957, 10.442, 18.469], [5.832, 10.257, 19.606], [4.879, 1.584, 19.547], [5.925, 3.389, 19.773], [9.691, 6.848, 23.606], [4.444, 6.848, 23.628], [9.473, 6.947, 12.889], [4.624, 8.62, 19.513], [0.539, 9.04, 17.466], [2.162, 6.732, 18.452], [0.823, 4.616, 18.435], [9.821, 5.275, 19.631], [8.321, 3.348, 22.132], [0.031, 4.847, 16.407], [1.957, 1.599, 21.857], [9.732, 5.095, 21.654], [5.838, 6.909, 19.547], [1.959, 8.601, 21.859], [4.483, 5.102, 21.669], [8.642, 3.587, 16.176], [9.688, 10.353, 23.606], [7.204, 1.596, 21.854], [3.386, 10.399, 19.98], [7.345, 10.258, 18.173], [8.489, 8.491, 17.935], [9.019, 0.422, 15.465], [7.902, 3.124, 11.937], [8.061, 7.053, 14.392], [8.438, 10.173, 19.906], [1.434, 7.143, 14.129], [5.693, 8.927, 15.562], [8.094, 1.63, 14.261], [0.404, 5.774, 12.927], [5.97, 3.345, 15.252], [7.606, 3.424, 14.618], [0.182, 0.918, 15.039], [1.757, 3.685, 16.202], [8.859, 5.393, 17.845], [6.787, 8.328, 13.944], [4.73, 5.352, 15.83], [1.979, 9.172, 15.232], [3.003, 8.838, 12.743], [10.027, 1.778, 11.754], [2.788, 3.356, 12.101], [9.367, 8.964, 14.981], [9.604, 6.591, 15.572], [1.77, 2.385, 14.067], [6.212, 5.002, 17.881], [0.431, 8.177, 15.818]]}, "run_times": ["melt and quench of 2 cells with the learned potential PET-MAD, 64 runs (169 atoms): 2,205 to 4,944 s each on 4 vCPUs (AMD EPYC, Intel Xeon).", "r²SCAN relaxation, 128 runs (169 atoms): 111 to 1,099 s each on 16 vCPUs (AMD EPYC, Intel Xeon).", "HSE06 single point, 4 runs (169 atoms): 455 to 618 s each on 16 vCPUs (AMD EPYC)."]}